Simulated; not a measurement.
{"film": "amorphous Ga₂O₃", "defect": "one H in an oxygen vacancy", "method": "Plane-wave PAW DFT in VASP 6.6.1, with the potentials In_d, Ga_d_GW, Zn, O and H, at 450 eV, in a periodic amorphous cell of about 72 metal atoms, made self-consistent at the one k-point (¼, ¼, ¼). Each run begins with a rough one in PBEsol, which in a charged cell gives a BRMIX warning, as it starts from neutral atoms. Every run is a single point at a structure that r²SCAN relaxed in our DFT code, in a cell that a learned potential had quenched. A defect's structure is a minimum from a search about one site. It needn't be the lowest there, nor its charge the stable one. The cell has one defect for about 100 O, and a uniform background cancels any charge. Its O are matched to the perfect film's by the least movement, which also names any vacant site, and a distance from the defect is from the nearest of that site and its H. r²SCAN and LAK are meta-GGAs, and HSE06 is a screened hybrid. A hyperfine coupling, as ESR or ENDOR sees it, is between the cell's one unpaired electron and a nucleus, with the atoms at rest, scalar relativity and no spin–orbit coupling. It has an isotropic (Fermi contact) part and a dipolar one, and its principal values include both. The core's polarisation is included for O, and left out for the metals. The nuclear g-factors are 5.586 for ¹H, −0.758 for ¹⁷O, 1.231 for ¹¹⁵In, 1.344 for ⁶⁹Ga and 0.350 for ⁶⁷Zn, from PySCF's table. An atom's spin is that within its own sphere, so the atoms' spins add up to less than one, and H's small sphere holds only about 37% of a neutral H atom's. The spread is the share of the atoms over which the spin lies, by the participation ratio of their spins' sizes. The pattern's standard deviation is that in field of all the ESR lines together, resolved splittings included, from the couplings of all the cell's In, Ga and H, taken as those isotopes, over all directions, at a g of 2 and in a much greater field. It isn't one line's width, and where one nucleus gives most of it, ESR may see separate lines. In, Ga and Zn count as bonded to O within 2.65, 2.35 and 2.5 Å, and to H within 2.45, 2.2 and 2.25, and H to O within 1.3.", "film's_making": "The film is modelled by 8 cubic, periodic and stoichiometric cells of 180 atoms, with no surface and no hydrogen of their own. A learned potential cooled each from a melt, at 10 K/ps from 1,900 to 700 K, at no pressure. r²SCAN relaxed the cells to zero pressure, though a cube keeps a shear stress of about 1 GPa, and aged them: it put a vacancy (neutral, and +2) or a proton at each O, or a hydride beside each metal atom, relaxed, undid that and relaxed again, and kept any form that was over 0.04 eV lower with no O–O or metal–metal bond. A wider search can still find lower ones. A sputtered or ALD film isn't made so, and its structure may differ.", "known_errors": "Such a form is almost never the stable one, and many sites have none. Of about 2,100, 99% lay over the mean of the two neighbouring charges in HSE06, and a neutral H atom by 1.7 to 3.2 eV. In eight small radicals in r²SCAN, each element's largest principal values were on average within 3% of those of PySCF with all electrons. In another, whose spin lies in a p orbital of O, r²SCAN's isotropic part there was 50% too large, and HSE06's 4%. At a Zn with spin in its d shell, the core's term that is left out can exceed the isotropic coupling. In six defects' cells in r²SCAN, four k-points moved the largest isotropic coupling by at most 3%, though in three the gap closed, so a larger cell, which wasn't tried, might not hold the electron so. LAK's and HSE06's values are at r²SCAN's structure, and would differ at their own. No second code has repeated a film.", "lab_check": "Against the largest principal values at ten nuclei, of interstitial Zn in ZnSe, H in CaF₂, muonium in MgO and the radicals ZnH, GaO and InO, HSE06's median miss was 5%, with eight within 30%, which passes our bars of 15% and three quarters. r²SCAN's was 5%, and LAK's 6%. But the only Ga and In among them, in GaO and InO, were 46 and 68% too small in HSE06, 30 and 44% in r²SCAN, and 10 and 12% in LAK. We found no measured coupling of a vacancy, or in a film.", "series": "Hyperfine couplings: single H atoms in oxygen vacancies in amorphous Ga₂O₃", "cell": {"name": "cell 7, site 166", "atoms_with_no_defect": "Ga72 O108", "side_Å": 12.8, "film's_density_g/cm³": 5.26}, "charge": "0", "hydrogen_is": "H on metal", "metals_about_the_vacant_site_in_the_perfect_film": "Ga3", "atoms_within_4_Å_of_the_defect_or_described_below,_by_their_numbers_in_this_cell,_xyz_in_Å": "the vacant site: -0.08 0.43 0.24; H 179: 0.00 0.00 0.00; Ga 7: 0.35 0.51 1.83; Ga 42: 0.95 -0.06 -1.39; Ga 64: -1.75 1.07 0.21; O 136: -0.25 1.60 -1.85; O 102: 1.54 -1.74 -0.67; O 103: 2.17 0.16 1.65; Ga 53: 0.00 -2.71 -0.14; O 151: -2.36 0.32 -1.40; O 97: -1.68 -2.23 0.42; O 154: -0.36 -0.92 2.76; O 165: -2.68 0.07 1.47; O 122: 2.34 1.25 -1.41; O 153: 0.58 2.06 2.84; O 167: -2.23 2.89 0.15; O 88: 0.72 -0.73 -3.14; Ga 2: 1.21 2.73 -1.85; Ga 20: -2.07 -1.67 2.19; O 143: -0.55 -3.07 -1.95; Ga 31: -1.67 1.36 -3.08; O 170: 1.03 4.00 -0.52; Ga 5: 2.91 -2.73 -1.52", "electrons": "one more than O²⁻, OH⁻, H⁻ and H₂ need", "spin's_spread": {"r²SCAN": 0.048, "LAK": 0.048, "HSE06": 0.045}, "atom_with_the_most_spin_in_its_sphere": {"r²SCAN": "Ga 64", "LAK": "Ga 64", "HSE06": "Ga 64"}, "nuclei,_which_are_any_H_and_the_atoms_with_the_most_spin_or_contact_density": [{"nucleus": "¹H of atom 179", "neighbours_(and_how_many_O_each_metal_has)": "Ga at 1.69 Å (4 O), Ga at 1.93 Å (3 O), Ga at 2.06 Å (3 O); nearest O at 2.42 and 2.46 Å", "spin_in_s,_p_and_d": {"r²SCAN": "0.037 0.006 0.000", "LAK": "0.032 0.006 0.000", "HSE06": "0.035 0.006 0.000"}, "isotropic_coupling_MHz": {"r²SCAN": 147, "LAK": 127, "HSE06": 136}, "principal_values_MHz": {"r²SCAN": [133, 135, 171], "LAK": [113, 116, 154], "HSE06": [121, 124, 162]}}, {"nucleus": "⁶⁹Ga of atom 64", "neighbours": "O at 1.85, 1.88 and 1.89 Å; H at 2.06 Å; nearest metal Ga at 2.71 Å", "from_the_defect_Å": 1.79, "in_the_perfect_film": "O at 1.83, 1.84, 1.85 and 1.88 Å; nearest metal Ga at 3.11 Å", "moved_from_there_Å": 0.16, "spin_in_s,_p_and_d": {"r²SCAN": "0.063 0.061 0.010", "LAK": "0.064 0.062 0.010", "HSE06": "0.066 0.064 0.012"}, "isotropic_coupling_MHz": {"r²SCAN": 1254, "LAK": 1255, "HSE06": 1272}, "principal_values_MHz": {"r²SCAN": [1209, 1211, 1341], "LAK": [1208, 1208, 1350], "HSE06": [1227, 1228, 1363]}}, {"nucleus": "⁶⁹Ga of atom 7", "neighbours": "O at 1.85, 1.86 and 1.87 Å; H at 1.93 Å; nearest metal Ga at 2.71 Å", "from_the_defect_Å": 1.65, "in_the_perfect_film": "O at 1.81, 1.82, 1.82 and 1.85 Å; nearest metal Ga at 2.98 Å", "moved_from_there_Å": 0.32, "spin_in_s,_p_and_d": {"r²SCAN": "0.061 0.061 0.010", "LAK": "0.062 0.063 0.009", "HSE06": "0.063 0.064 0.011"}, "isotropic_coupling_MHz": {"r²SCAN": 1204, "LAK": 1211, "HSE06": 1216}, "principal_values_MHz": {"r²SCAN": [1159, 1162, 1290], "LAK": [1162, 1166, 1304], "HSE06": [1170, 1173, 1305]}}, {"nucleus": "⁶⁹Ga of atom 42", "neighbours": "O at 1.88, 1.91, 1.93 and 2.09 Å; H at 1.69 Å; nearest metal Ga at 2.84 Å", "from_the_defect_Å": 1.69, "in_the_perfect_film": "O at 1.89, 1.91, 1.91, 1.92 and 2.06 Å; nearest metal Ga at 2.77 Å", "moved_from_there_Å": 0.14, "spin_in_s,_p_and_d": {"r²SCAN": "0.052 0.050 0.010", "LAK": "0.052 0.051 0.009", "HSE06": "0.052 0.052 0.011"}, "isotropic_coupling_MHz": {"r²SCAN": 1025, "LAK": 996, "HSE06": 1005}, "principal_values_MHz": {"r²SCAN": [990, 993, 1093], "LAK": [960, 962, 1065], "HSE06": [969, 971, 1074]}}, {"nucleus": "¹⁷O of atom 165", "neighbours_(and_how_many_O_each_metal_has)": "Ga at 1.85 Å (3 O), Ga at 1.87 Å (5 O), Ga at 1.99 Å (6 O)", "from_the_defect_Å": 2.9, "in_the_perfect_film": "Ga at 1.83 Å (4 O), Ga at 1.86 Å (5 O), Ga at 2.00 Å (6 O)", "moved_from_there_Å": 0.17, "spin_in_s,_p_and_d": {"r²SCAN": "0.006 0.062 0.000", "LAK": "0.006 0.065 0.000", "HSE06": "0.006 0.059 0.000"}, "isotropic_coupling_MHz": {"r²SCAN": -50.6, "LAK": -54.2, "HSE06": -49.1}, "principal_values_MHz": {"r²SCAN": [-37.9, -38.0, -76.0], "LAK": [-41.7, -42.0, -78.8], "HSE06": [-36.9, -36.9, -73.4]}}, {"nucleus": "¹⁷O of atom 153", "neighbours_(and_how_many_O_each_metal_has)": "Ga at 1.86 Å (4 O), Ga at 1.86 Å (3 O), Ga at 1.90 Å (4 O)", "from_the_defect_Å": 3.14, "in_the_perfect_film": "Ga at 1.85 Å (4 O), Ga at 1.86 Å (4 O), Ga at 1.89 Å (4 O)", "moved_from_there_Å": 0.19, "spin_in_s,_p_and_d": {"r²SCAN": "0.007 0.041 0.000", "LAK": "0.007 0.046 0.000", "HSE06": "0.007 0.038 0.000"}, "isotropic_coupling_MHz": {"r²SCAN": -61.4, "LAK": -63.9, "HSE06": -58.7}, "principal_values_MHz": {"r²SCAN": [-52.9, -53.0, -78.3], "LAK": [-55.0, -55.4, -81.4], "HSE06": [-50.5, -50.7, -74.8]}}, {"nucleus": "⁶⁹Ga of atom 5", "neighbours": "O at 1.89, 1.89, 1.90, 1.95 and 2.14 Å; nearest metal Ga at 2.87 Å", "from_the_defect_Å": 4.27, "in_the_perfect_film": "O at 1.90, 1.91, 1.92, 1.96 and 2.10 Å; nearest metal Ga at 2.86 Å", "moved_from_there_Å": 0.11, "spin_in_s,_p_and_d": {"r²SCAN": "0.004 0.004 0.001", "LAK": "0.004 0.004 0.001", "HSE06": "0.004 0.004 0.001"}, "isotropic_coupling_MHz": {"r²SCAN": 86.8, "LAK": 78.6, "HSE06": 72.9}, "principal_values_MHz": {"r²SCAN": [83.7, 84.1, 92.6], "LAK": [75.6, 75.9, 84.3], "HSE06": [70.1, 70.3, 78.3]}}], "ESR_pattern's_standard_deviation_mT": {"whole": {"r²SCAN": 80.9, "LAK": 80.5, "HSE06": 81.2}, "without_the_nucleus_that_adds_most": {"r²SCAN": 63.4, "LAK": 62.9, "HSE06": 63.2}}, "run_times": ["r²SCAN single point with spin, and hyperfine couplings, in VASP (180 atoms): 1,710 s on 16 vCPUs (Intel Xeon).", "LAK single point with spin, and hyperfine couplings, in VASP (180 atoms): 1,867 s on 16 vCPUs (AMD EPYC).", "HSE06 single point with spin, and hyperfine couplings, in VASP (180 atoms): 3,811 s on 32 vCPUs (AMD EPYC)."]}